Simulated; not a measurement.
{"formula": "Ca3WO6", "space_group": "P2_1/c", "property": "point defect", "of": {"defect": "Gd on Ca's site", "site": ["Ca", "4e", 0.2265, 0.0586, 0.7431]}, "method": {"name": "HSE06 supercell at one k-point, with the atoms relaxed from where r²SCAN left them after a search in PBEsol, and corrected for its size, with r²SCAN's changes of energy in a larger supercell of 200 atoms, with the 4f electrons of Gd held in the core, as many as Gd³⁺ has", "program": "VASP 6.6.1, with our DFT code for the band gap and the permittivities, and pydefect 0.10.1 for the correction", "known_error": "This sort of defect wasn't checked systematically, but donors' levels deeper than 0.1 eV were 0.3 eV from measured ones on average, and anion vacancies' 0.5 eV; any level at which the 4f shell of Gd gains or loses an electron is missing, and so is any charge that needs one; those tests had no larger supercell and no relaxation in the hybrid."}, "notes": ["Only the nearest neighbours are listed, so longer bonds may be left out. An element's sites are numbered in the order in which the structure lists them.", "In such a compound of W, HSE06's gap may be too wide as well as too narrow, and the levels' depths err with it.", "The remaining notes are on the crystal's structure and ground state.", "A real form can lie above another if it is made at high pressure or temperature. DFT can also misrank two forms, as r²SCAN puts rutile above anatase, and hcp Co above bcc.", "In a wide-gap oxide of Ti, V, Nb, Ta, Mo or W, the gap in r²SCAN is typically 0 to 15% below the measured edge of absorption, by our tests."], "caution": "Some of these results are doubtful; see the notes after them.", "values": {"host_band_gap_eV": 4.74, "stable_charges": [1, 0], "further_charges_may_be_stable": true, "transition_levels": [{"charges": "+1/0", "above_valence_band_eV": 4.21, "below_conduction_band_eV": 0.53}], "capture_of_a_carrier": {"charge_before": 0, "captures": "hole", "zero_phonon_line_eV": 4.21, "relaxation_energy_eV": 1.07, "mean_phonon_energy_meV": 83, "huang_rhys_factor": 12.9, "classical_barrier_to_nonradiative_capture_eV": 2.29, "emission_peak_if_radiative_eV": 3.14, "emission_width_at_300_K_eV": 0.73}}, "structure": {"cell": {"a": 5.527, "b": 5.814, "c": 9.693, "beta": 124.47}, "sites": [["Ca", "2a", 0, 0, 0], ["Ca", "4e", 0.2265, 0.0586, 0.7431], ["W", "2d", 0.5, 0, 0.5], ["O", "4e", 0.1658, 0.1755, 0.4496], ["O", "4e", 0.2609, 0.7251, 0.4279], ["O", "4e", 0.3912, 0.0545, 0.2753]], "relaxed_in": "r²SCAN", "starting_structure": "a measured one from the Crystallography Open Database"}, "ground_state": {"method": "r²SCAN", "program": "our DFT code", "energy_above_hull_meV_per_atom": 8, "magnetic_order": "none"}, "notes_on_the_results": {"notes": ["Charges from +1 to −1 were calculated, in a supercell of 80 atoms whose images lie 11.1 Å apart. There, at one mean-value k-point, away from Γ, VASP relaxed 30 defect structures with PBEsol, and then, with r²SCAN, the best at each charge that the defect held. A relaxation stops, often at its first step in the second functional, once it is predicted to gain under 4 meV more in the first or 8 meV in the second, and that gain is counted. One that runs out of steps may have up to 50 meV left. The size correction (after Kumagai and Oba) uses a static permittivity of 19 to 33 by axis. Each of two sites of Ca had its own search through the charges. The numbers here are for the site Ca2, on which the defect costs least in r²SCAN, to within 0.05 eV, at a charge of 0.", "VASP then relaxed the perfect cell and three of the defect's structures in HSE06, on the same lattice. The perfect cell's atoms moved by up to 0.01 Å, which gained 0.07 eV, and the defect's structures were given the same moves beforehand. The valence-band top is the perfect cell's highest level, moved by r²SCAN's step from its k-point to the true top. The gap of 4.74 eV is HSE06's by our DFT code on r²SCAN's structure, plus the 0.06 eV by which relaxing widened it at the cell's k-point. These values leave out spin–orbit coupling, which narrows the ground state's gap by 0.07 eV.", "With r²SCAN, VASP also relaxed the states that are stable or nearly so in a larger supercell, of 200 atoms whose images lie 14.8 Å apart, and corrected them likewise. That changed their energies by −0.04 eV at +1 and +0.01 eV at 0. HSE06 wasn't run in that cell, and its energies at those charges are given the same changes.", "As the Fermi level rises through the gap, the defect's charge goes from +1 to 0. (+1/0) lies 4.21 eV above the valence-band top and 0.53 eV below the conduction-band bottom. No negative state was found to be stable in the gap (but no starting structure put a second electron into the first one's distortion).", "Counting from the valence-band top, the study from r²SCAN's energies, in HSE06's gap of 4.68 eV on r²SCAN's structure, has (+1/0) at 3.95 eV. That study's energy at a charge of 0 isn't plain r²SCAN's, whose self-interaction tends to spread a carrier. The trapped electron's energy is taken from its orbital, as calculated in the same structure without that carrier.", "At a charge of +1, it has 7 O at 2.26 to 2.64 Å, where Ca had 7 O at 2.31 to 2.76 Å. At a charge of 0, with one unpaired electron and 82% of the atoms' spin on one W, it has 7 O at 2.24 to 2.64 Å, where Ca had 7 O at 2.31 to 2.76 Å.", "The defect's own relaxation in HSE06 gained 0.02 eV at +1 and 0.31 eV at 0. With self-interaction taken out, the study in r²SCAN traps an electron 0.72 eV from the conduction-band bottom, at a charge of 0. Methods can differ by half an eV or more on such a carrier, even on one structure.", "At a charge of 0 the defect can capture a hole from the valence-band top, which frees 4.21 eV. The atoms then move, by 1.8 amu^½ Å in mass-weighted distance, and give 1.07 eV to phonons, so the emission peaks at 3.14 eV. Of that relaxation, 0.36 eV is the correction for the cell's size, mostly for the ions' polarisation beyond it. The motion and its forces are only those within the cell. By the forces that set off that motion, the phonons' mean energy is 83 meV, and so the Huang–Rhys factor is 13. That makes the band 0.70 eV wide at half its height in the cold, and 0.73 eV at 300 K. The two states' parabolas cross 2.3 eV up, which is the classical barrier to capture without light. Any error in HSE06's gap passes into these energies. Stiff modes rule the phonons' mean energy, so the Huang–Rhys factor is a lower bound. This isn't the light of a transition within Gd's own d or f shells, which wasn't calculated. In our one test, HSE06 put the emission of C in GaN 0.6 eV too low.", "The 4f electrons of Gd are held in the core, so any band edge, level or trapping that they would bring is left out. At a charge of −1 the extra electrons spread widely from each of the search's usual starting structures that settled in PBEsol, whose conduction band lies too low. So four distorted starting structures were relaxed again at a k-point where that band lies 0.12 eV higher. None gave a settled structure with those electrons localised in the gap. A DX centre isn't ruled out.", "The levels on the other site are only for information, and are from r²SCAN's energies in the first supercell, counted from HSE06's valence-band top. On Ca1 it costs 0.07 eV more in mid-gap, and has (+1/0) at 4.02 eV.", "The remaining notes are on the crystal's structure and ground state.", "The crystal lies 8 meV per atom above another structure of this formula, one from the Materials Project in space group R-3."]}, "run_times": {"this_property": ["Our DFT code, r²SCAN single point (20 atoms, 36 k-points): 11 s on 4 vCPUs (Intel Xeon Platinum 8488C).", "Our DFT code, HSE06 single point with band energies (20 atoms, 24 k-points, bands at 6 k-points): 92 s on 16 vCPUs (Intel Xeon).", "Our DFT code, r²SCAN single point with band energies (20 atoms, 72 k-points, bands at 4 k-points): 17 s on 4 vCPUs (Intel Xeon).", "Our DFT code, r²SCAN DFPT Γ-point phonons, permittivity and Born charges with their ground state (20 atoms, 36 k-points, further k-points of its own for the field's response): 55 s on 16 vCPUs (AMD EPYC).", "pydefect, finite-size charge corrections, 46 runs: 2 to 4 s each on 4 vCPUs, summing to 1.7 min.", "Its runs, timed or not, include those on the perfect crystal, and the semilocal search for the defect's structures."]}}